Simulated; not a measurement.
{"formula": "KLiZrSe3", "space_group": "P2_1/m", "property": "orbital make-up of the electronic states", "method": {"name": "r²SCAN+rVV10, with Löwdin's projections of the states", "program": "our DFT code", "known_error": "In our tests on 61 crystals, our DFT code and VASP agreed within 0.05 eV on a centre and 1 point on a share nine times in ten, but another choice of orbitals often changes a share by 10 to 60% of itself, and typically moves a centre by 0.1 eV, or by 0.3 for an early metal's d and 0.7 for a metal's p."}, "notes": ["Our DFT code projects the states on free atoms' orbitals, made orthogonal by Löwdin's method, and our own script averages over energy, so counts and shares are approximate.", "A shell's centre is the mean energy of the middle 80% of its filled states, over all its element's atoms, and its marks are the means around their 10% and 90% points. Its count includes its share of the bonds, so a formally empty shell has one too.", "Energies are from the valence-band top, and states are counted down to −17 eV. A shell may have gaps between its marks, so its centre is a mean and needn't be a level. Weight in a distant band can pull a mark far out, and the centre too.", "The shares of the highest filled and the lowest empty state are means over any states that are degenerate with them. Those within 0.3 eV can differ, since a flatter band nearby can outweigh that state.", "The rest of the states lies in shells that aren't named, such as most elements' outer s, or in no orbital, as between the atoms. Most metals' empty p shells aren't projected on, so their neighbours' counts and shares take in part of that weight.", "These states are calculated without spin–orbit coupling, which would split Se 4p.", "The remaining notes are on the crystal's structure and ground state.", "The gap in r²SCAN+rVV10 is typically 20 to 30% too narrow, by our tests."], "values": {"filled_shells": {"K 3p": {"electrons_per_atom": 6.0, "centre_eV": -13.38, "lower_mark_eV": -13.5, "upper_mark_eV": -13.1}, "Zr 4d": {"electrons_per_atom": 2.6, "centre_eV": null, "lower_mark_eV": null, "upper_mark_eV": -1.3}, "Se 4p": {"electrons_per_atom": 4.9, "centre_eV": -1.89, "lower_mark_eV": -3.3, "upper_mark_eV": -0.6}}, "shares_within_0.3_eV_of_the_valence_band_top_percent": {"Se 4p": 94, "Zr 4d": 3, "the rest": 2}, "shares_within_0.3_eV_of_the_conduction_band_bottom_percent": {"Zr 4d": 78, "Se 4p": 13, "the rest": 9}, "shares_of_the_highest_filled_state_percent": {"Se 4p": 97, "Zr 4d": 1, "the rest": 2}, "shares_of_the_lowest_empty_state_percent": {"Zr 4d": 79, "Se 4p": 10, "the rest": 11}}, "structure": {"cell": {"a": 8.711, "b": 3.969, "c": 9.328, "beta": 107.99}, "sites": [["K", "2e", 0.2138, 0.25, 0.256], ["Li", "2e", 0.0776, 0.25, 0.5995], ["Zr", "2e", 0.6791, 0.25, 0.1581], ["Se", "2e", 0.1236, 0.25, 0.8751], ["Se", "2e", 0.5392, 0.25, 0.8467], ["Se", "2e", 0.7763, 0.25, 0.4512]], "relaxed_in": "r²SCAN+rVV10", "starting_structure": "a calculated one from the Alexandria database"}, "ground_state": {"method": "r²SCAN+rVV10", "program": "our DFT code", "energy_above_hull_meV_per_atom": 11, "magnetic_order": "none"}, "notes_on_the_results": {"notes": ["Part of Zr 4d lies far down, among the s bands, which pull its lower mark down to −8.4 eV, and can pull its centre too, which comes out at −2.70 eV, so neither is given as a value.", "The highest energy at which K 3p holds most of the states is −13.27 eV, and the next band begins 0.40 eV above that."]}, "run_times": {"this_property": ["Our DFT code, r²SCAN+rVV10 single point with density of states (12 atoms, 63 k-points, 686-point k-mesh for the density of states): 46 s on 16 vCPUs (Intel Xeon)."]}}